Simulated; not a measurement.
{"formula": "Ba3InBi3", "space_group": "P6_3/m", "property": "refractive index and optical absorption", "method": {"name": "r²SCAN with spin–orbit coupling, by independent particles, with the shift that would give HSE06's gap without the coupling, and without excitons, local fields or phonons", "program": "dft", "known_error": "In our tests it missed 15 measured gaps of compounds of Tl, Pb or Bi by 0.4 eV on average, mostly too low, and eight refractive indices were 4% too high."}, "notes": ["Each transition is smeared by 0.1 eV, which limits how well an onset is placed.", "The remaining notes are on the crystal's structure and ground state.", "Without spin–orbit coupling, the gap in r²SCAN+rVV10 of a compound of Pb, Bi or Po can be far wider than the real one, as it is in PbTe and Bi₂Te₃.", "With spin–orbit coupling a gap in r²SCAN+rVV10 is usually too narrow, so it needn't be nearer the real one than the gap without."], "caution": "The crystal's structure or ground state is in some doubt; see the notes after the results.", "structure": {"cell": {"a": 10.226, "c": 7.217}, "sites": [["Ba", "6h", 0.3636, 0.062, 0.25], ["In", "2c", "1/3", "2/3", 0.25], ["Bi", "6h", 0.0674, 0.6931, 0.25]], "relaxed_in": "r²SCAN+rVV10", "starting_structure": "a calculated one from the Alexandria database"}, "values": {"refractive_index_at_long_wavelengths": 3.21, "electronic_permittivity": 10.3, "refractive_index_at_589_nm": 3.35, "refractive_index_at_589_nm_by_polarisation": {"across c": 3.55, "along c": 2.94}, "birefringence_at_long_wavelengths": 0.641, "birefringence_at_589_nm": 0.615, "abbe_number": null, "onset_of_direct_absorption_at_1_per_μm_eV": 1.12, "onset_above_band_gap_eV": 0.31, "onset_of_direct_absorption_at_10_per_μm_eV": 1.34, "direct_absorption_at_589_nm_per_μm": 33, "efficiency_of_an_ideal_solar_cell_0.5_μm_thick_by_direct_absorption_percent": 21.0}, "ground_state": {"method": "r²SCAN+rVV10", "program": "dft", "energy_above_hull_meV_per_atom": 99, "magnetic_order": "none"}, "notes_on_the_results": {"notes": ["Every transition is moved up by 0.20 eV, which without the coupling would make the least direct gap 1.37 eV, as in HSE06. The coupling narrows r²SCAN's least direct gap by 0.32 eV, to 0.85 eV, which the shift makes 1.05 eV. It narrows r²SCAN's band gap by 0.16 eV, and the same change turns the 0.97 eV in HSE06 into 0.81 eV.", "Some polarisation reaches 1 per μm at 1.11 eV, and at 1.25 eV all of them do, a spread of 0.15 eV. By axis, it is first reached at 1.11 eV across c and 1.25 eV along c.", "Up to 8 eV, the mean ε₂, smoothed by 0.1 eV, has peaks of 9.7 at 2.1 eV, 10 at 2.9 eV and 9.6 at 3.4 eV.", "Light of 589 nm lies above the direct gap, so the index there is the real part of a complex one, which we haven't tested and which can change fast with the wavelength. The mean index doesn't rise from 656 nm to 486, where it is 3.42 and 3.09, so it has no Abbe number.", "Sunlight (AM1.5G) offers 53.9 mA/cm² above the band gap of 0.81 eV, of which a film 500 nm thick on a mirror, with no reflection at its front, absorbs 43.9 by direct transitions. With only the radiative loss of a perfect absorber with that gap, a film's efficiency would be 21.0%.", "Without the coupling, by the same functional and shift, absorption would reach 1 per μm at 1.37 eV, which is 0.40 eV above its band gap of 0.97 eV; the spread between polarisations would be 0.12 eV; at 589 nm the absorption would be 20 per μm and the index 3.58; a film's efficiency would be 21.1%.", "The remaining notes are on the crystal's structure and ground state.", "The crystal lies 99 meV per atom above another structure of this formula, one built by analogy with a form of Ba₃InAs₃, in space group Pnma."]}, "run_times": {"this_property": ["r²SCAN single point, 2 runs (14 atoms): 17 s (36 k-points) and 23 s (80 k-points) on 4 vCPUs (Intel Xeon).", "r²SCAN single point with band energies, 3 runs (14 atoms, 45 k-points): from 12 s (bands at 38 k-points) to 16 s (bands at 47 k-points) on 16 vCPUs (AMD EPYC), summing to 40 s.", "HSE06 single point with band energies (14 atoms, 36 k-points, bands at 5 k-points): 63 s on 32 vCPUs (Intel Xeon).", "r²SCAN+SOC single point with band energies (14 atoms, 36 k-points, with a search for the band edges over many further k-points): 22 s on 16 vCPUs (AMD EPYC).", "r²SCAN+SOC single point with independent-particle optics (14 atoms, 150 k-points, 1,200-point k-mesh for the optics, 450 bands): 10 min on 16 vCPUs (AMD EPYC).", "r²SCAN single point with independent-particle optics (14 atoms, 150 k-points, 1,200-point k-mesh for the optics, 225 bands): 53 s on 16 vCPUs (AMD EPYC).", "r²SCAN single point with independent-particle optics (14 atoms, 80 k-points, 225 bands, k·p interpolation between the k-points): 2.9 min on 4 vCPUs (Intel Xeon).", "Together these used 4.0 vCPU-hours."]}}